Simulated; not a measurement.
{"formula": "CaCo4O8", "space_group": "C2/m", "property": "band gap", "method": {"name": "HSE06, without phonons or spin–orbit coupling", "program": "dft", "known_error": "In our tests on 44 magnetic insulators of 3d metals, HSE06 missed the measured gap, mostly an edge of absorption, by 0.7 eV on average, and was usually too wide."}, "notes": ["Coordinates of k are in the reciprocal axes of the conventional cell.", "The remaining notes are on the crystal's structure and ground state.", "r²SCAN+U can choose the wrong magnetic order, or give one to a crystal that really has none."], "structure": {"cell": {"a": 12.432, "b": 2.866, "c": 8.7, "beta": 129.83}, "sites": [["Ca", "2a", 0, 0, 0], ["Co", "4i", 0.1407, 0, 0.4677], ["Co", "4i", 0.3355, 0, 0.1786], ["O", "4i", 0.0456, 0, 0.7556], ["O", "4i", 0.299, 0, 0.9327], ["O", "4i", 0.3407, 0, 0.6614], ["O", "4i", 0.3701, 0, 0.4097]], "relaxed_in": "r²SCAN+U (U = 2.3 eV on Co)", "starting_structure": "a calculated one from the Alexandria database"}, "values": {"band_gap_eV": 1.67, "gap_type": "indirect", "valence_top_at": "zone-boundary point k = (1, 0, 0)", "conduction_bottom_at": "Γ", "least_direct_gap_eV": 1.82, "least_direct_gap_at": "Γ", "sizes_of_the_largest_moments_within_atomic_spheres_μB": {"Co": 0.41, "O": 0.38}}, "ground_state": {"method": "r²SCAN+U", "program": "dft", "energy_above_hull_meV_per_atom": 79, "band_gap_eV": 0.65, "magnetic_order": "antiferromagnetic"}, "notes_on_the_results": {"notes": ["The remaining notes are on the crystal's structure and ground state.", "Another structure of this formula, one from the Materials Project in space group C2/m too but 25% larger in volume, lies 41 meV per atom below the crystal."]}, "run_times": {"this_property": ["HSE06 single point with band energies (13 atoms, 81 k-points, bands at 7 k-points, spin-polarised): 63 s on 16 vCPUs (Intel Xeon)."]}}